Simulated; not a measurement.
{"formula": "Fe3P", "space_group": "I-4", "property": "the elastic constants, and the bulk, shear and Young's moduli", "method": {"name": "small strains, starting from the crystal as relaxed in RPBE", "program": "our DFT code", "run_in": "RPBE", "as_run": ["Our DFT code strained the relaxed crystal, in RPBE."], "in_general": "The cell is strained slightly along each independent direction, its atoms are relaxed, and the elastic constants are read from the stresses, in the ground state's own method and magnetic order. The moduli are Hill's means for a dense polycrystal at 0 K. They say how a perfect crystal gives at first, and nothing of when it yields or breaks. Our DFT code, VASP or ABINIT gives the forces and stresses, and our own scripts fit the constants to them. Outside our DFT code they also relax the atoms, and they correct VASP's stress for its cutoff."}, "notes": ["Our DFT code strained the relaxed crystal, in RPBE."], "values": {"bulk_modulus_in_GPa": 161, "shear_modulus_in_GPa": 63, "Young's_modulus_in_GPa": 167}, "structure": {"cell": {"a": 9.143, "c": 4.414}, "sites": [["Fe", "8g", 0.0303, 0.1369, 0.2422], ["Fe", "8g", 0.0794, 0.6055, 0.0141], ["Fe", "8g", 0.1696, 0.7196, 0.4915], ["P", "8g", 0.0449, 0.2087, 0.7447]], "relaxed_in": "RPBE", "starting_structure": "a calculated one from the Materials Project"}, "notes_on_the_results": {"notes": ["Elastic constants in GPa (atoms relaxed under strains of about 2%, x along a and y in the plane of a and b): C₁₁ = 208, C₁₂ = 146, C₁₃ = 120, C₃₃ = 260, C₄₄ = 79.0, C₆₆ = 89.2, C₁₆ = 12.9.", "A polycrystal, by Hill's mean: bulk modulus 161 GPa, shear modulus 63.1 GPa, Young's modulus 167 GPa, Poisson's ratio 0.33."]}, "run_times": {"this_calculation": ["Our DFT code, RPBE relaxation in a fixed cell for the elastic constants, 5 runs (16 atoms, 11×11×11 k-mesh, spin-polarised): from 5.3 min (3 steps) to 97 min (7 steps) on 16 vCPUs, summing to 3.1 h."]}}